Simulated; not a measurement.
{"formula": "Ba2Ca2SbAsO", "space_group": "I4mm", "property": "lattice thermal conductivity", "of": {"temperature_K": 300}, "method": {"name": "the phonons' Boltzmann equation with three-phonon, four-phonon and isotope scattering, and wave-like tunnelling between branches, on forces from r²SCAN+rVV10", "program": "The DFT code, phono3py 4.13 and FourPhonon 1.3, with our own scripts for the force constants", "known_error": "In our test of r²SCAN near 300 K on 44 crystals that are bonded in three dimensions, it lay typically 13% above single crystals' measured values and 50% above polycrystals', and one in ten was off by a factor of 2."}, "notes": ["Sb and As are ordered here on sites with like surroundings, over which a real sample may mix them at random. The conductivity is the ordered model's. Scattering by disorder is left out, so the disordered alloy's may be several times lower, above all where it mixes unlike masses.", "The conductivity is a mean over directions, for the perfect lattice as it is at 0 K, whether or not that survives to this temperature.", "The force constants were fitted to the forces in 148 randomly displaced supercells, with Born charges found by perturbation theory with r²SCAN.", "The strongest bonds set the cubic forces' share, which says little of a loosely held atom.", "The carriers' medians are weighted by the heat that each mode carries, and that of the free path needn't be the product of the other two. These medians follow whichever modes still carry the heat, so more scattering can raise them.", "The carriers' speed along a direction is only its part that way, and the figures that name no direction are of the mean.", "Branches are counted from the lowest at each wavevector.", "The phonons' mesh has 1,350 wavevectors, and a listed mode's share of the heat is that of all its equivalent wavevectors together. The modes nearest Γ also stand for the longer waves that the mesh misses, so their shares, and those of the lowest frequencies, depend on the mesh.", "Tunnelling between branches is in the conductivity, and is left out of the shares of the heat and of the medians.", "An element's sites are numbered in the order in which the structure lists them.", "Wavevectors q are in the reciprocal axes of the conventional cell.", "The values leave out spin–orbit coupling.", "The remaining notes are on the crystal's structure and ground state.", "Without spin–orbit coupling, a narrow gap in r²SCAN+rVV10 of a compound of Sb, Te, Hg or Tl can be too wide as well as too narrow.", "With spin–orbit coupling a gap in r²SCAN+rVV10 is usually too narrow, so it needn't be nearer the real one than the gap without."], "structure": {"cell": {"a": 4.783, "c": 17.33}, "sites": [["Ba", "2a", 0, 0, 0], ["Ba", "2a", 0, 0, 0.3365], ["Ca", "4b", 0, 0.5, 0.1602], ["Sb", "2a", 0, 0, 0.7908], ["As", "2a", 0, 0, 0.5398], ["O", "2a", 0, 0, 0.1581]], "relaxed_in": "r²SCAN+rVV10", "starting_structure": "a calculated one from the Open Quantum Materials Database"}, "values": {"conductivity_W_per_m_K": 3.2, "conductivity_by_axis_W_per_m_K": {"a": 3.9, "b": 3.9, "c": 1.8}, "isotopically_pure_conductivity_W_per_m_K": 3.2, "conductivity_in_100_nm_grains_W_per_m_K": 2.0, "conductivity_by_axis_within_one_100_nm_grain_W_per_m_K": {"a": 2.6, "b": 2.6, "c": 0.79}, "frequency_below_which_heat_is_carried_in_100_nm_grains_cm-1": {"50%": 65, "90%": 217}, "percent_of_heat_by_the_lowest_three_branches_in_100_nm_grains": 51, "lattice_thermal_diffusivity_mm2_per_s": 2.3, "isochoric_heat_capacity_MJ_per_m3_K": 1.38, "heat_carriers": {"median_free_path_nm": 42, "median_speed_km_per_s": 2.3, "median_lifetime_ps": 16, "percent_of_heat_capacity_that_carries_half_the_heat": 0.88}, "heat_carriers_along_the_best_direction": {"median_speed_km_per_s": 2.0, "median_lifetime_ps": 11, "percent_of_heat_capacity_that_carries_half_the_heat": 0.78}, "heat_carriers_along_the_worst_direction": {"median_speed_km_per_s": 2.0, "median_lifetime_ps": 33, "percent_of_heat_capacity_that_carries_half_the_heat": 0.07}, "frequency_below_which_heat_is_carried_cm-1": {"50%": 38, "90%": 179}, "percent_of_heat_by_frequency_cm-1": {"0 to 25": 31, "25 to 50": 30, "50 to 75": 14, "75 to 100": 7, "100 to 125": 2, "125 to 150": 3, "150 to 175": 3, "175 to 200": 2, "200 to 225": 3, "225 to 250": 1, "over 250": 5}, "percent_of_heat_by_branch": {"1": 27, "2": 21, "3": 19, "4": 6, "5": 7, "6": 2, "7 to 21": 19}, "modes_that_carry_the_most_heat": [{"branch": 1, "at": "q = (1/15, 0, 0)", "equivalent_wavevectors": 4, "frequency_cm-1": 10, "speed_km_per_s": 2.3, "lifetime_ps": 360, "percent_of_heat": 5.8}, {"branch": 3, "at": "q = (1/15, 0, 0)", "equivalent_wavevectors": 4, "frequency_cm-1": 20, "speed_km_per_s": 4.3, "lifetime_ps": 79, "percent_of_heat": 4.6}, {"branch": 3, "at": "q = (1/15, 0, 1/3)", "equivalent_wavevectors": 8, "frequency_cm-1": 31, "speed_km_per_s": 3.8, "lifetime_ps": 34, "percent_of_heat": 3.4}, {"branch": 2, "at": "q = (0, 0, 1/3)", "equivalent_wavevectors": 2, "frequency_cm-1": 14, "speed_km_per_s": 2.0, "lifetime_ps": 310, "percent_of_heat": 3.0}, {"branch": 1, "at": "q = (0, 0, 1/3)", "equivalent_wavevectors": 2, "frequency_cm-1": 14, "speed_km_per_s": 2.0, "lifetime_ps": 310, "percent_of_heat": 3.0}, {"branch": 2, "at": "q = (1/15, 0, 1/3)", "equivalent_wavevectors": 8, "frequency_cm-1": 21, "speed_km_per_s": 2.8, "lifetime_ps": 45, "percent_of_heat": 2.5}, {"branch": 2, "at": "q = (1/15, 0, 0)", "equivalent_wavevectors": 4, "frequency_cm-1": 16, "speed_km_per_s": 3.3, "lifetime_ps": 69, "percent_of_heat": 2.3}, {"branch": 1, "at": "q = (1/15, 1/15, 0)", "equivalent_wavevectors": 4, "frequency_cm-1": 15, "speed_km_per_s": 2.3, "lifetime_ps": 140, "percent_of_heat": 2.1}], "heat_capacity_weighted_anharmonic_linewidth_percent_of_frequency": 2.4, "cubic_forces_at_classical_thermal_displacements_percent_of_harmonic": 16, "four_phonon_percent_of_heat_carrying_phonons_scattering": 9, "tunnelling_percent_of_conductivity": 3}, "ground_state": {"method": "r²SCAN+rVV10", "program": "dft", "energy_above_hull_meV_per_atom": 8, "magnetic_order": "none"}, "notes_on_the_results": {"notes": ["The conductivity would be 11% higher without four-phonon scattering, and 1% lower in the relaxation-time approximation.", "Our own correction for the longest sound waves, which phono3py's mesh samples poorly, gives 13% of the conductivity.", "The grains' walls are taken to scatter every phonon. The conductivity in grains includes 0.11 W/(m K) of tunnelling, which was calculated again with the walls' scattering added to the modes' widths. The values by axis within one grain include tunnelling.", "Tunnelling isn't calculated again for the mean values without four-phonon scattering and with one isotope of each element, but is held at 0.11 W/(m K).", "By the fitted force constants, the lowest optical mode at Γ is 64 cm⁻¹, moving the atoms mostly perpendicular to c, with 71% of its kinetic energy on Ba (49% on Ba1 and 22% on Ba2) and 22% on Sb; and the lowest mode of the waves that double the cell, at the zone-boundary point q = (0, 0, 1), is 31 cm⁻¹, moving the atoms mostly perpendicular to c, with 40% of its kinetic energy on Ba (21% on Ba2 and 19% on Ba1), 26% on Sb, 16% on Ca and 14% on As. Under 40 cm⁻¹ the fit can be off by tens of cm⁻¹, and can hide a weak instability. A mode can be low because its atoms are heavy, so these shares needn't show which atom is held most loosely.", "A separate calculation of its harmonic spectrum, by frozen waves, found no imaginary mode at its own wavevectors."]}, "run_times": {"this_property": ["Drawing of randomly displaced supercells: 1 s on 4 vCPUs (AMD EPYC).", "r²SCAN+rVV10 single point, 84 runs: from 9 s (28 atoms, 12 k-points) to 24 s (35 atoms, 3×3×3 k-mesh) on 16 vCPUs, summing to 16 min.", "r²SCAN+rVV10 single point, 68 runs: from 17 s (21 atoms, 12 k-points) to 26 s (28 atoms, 8 k-points) on 4 vCPUs (AMD EPYC), summing to 25 min.", "r²SCAN DFPT permittivity and Born charges with their ground state (7 atoms, 243 k-points, further k-points of its own for the field's response): 41 s on 16 vCPUs (AMD EPYC).", "phono3py and FourPhonon, phonon Boltzmann transport with three-phonon scattering and randomly sampled four-phonon processes, after a fit of force constants to given forces (7 atoms, 1,350 three-phonon q-points): 3.2 min on 16 vCPUs (AMD EPYC).", "Together these used 7.0 vCPU-hours."]}}